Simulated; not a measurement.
{"formula": "La6Ag2N", "space_group": "P2_1/c", "property": "Bader charges", "method": {"name": "r²SCAN, with Bader's analysis of the density", "program": "our DFT code", "known_error": "In our tests on over 100 crystals, our DFT code's and VASP's mean charges of an element differed by 0.01 e in the median, and by about 0.3 e at most, in perchlorates, where our DFT code's match a calculation with all the electrons."}, "notes": ["Sites are numbered by element in the order of the structure's list, and are given only where an element's atoms differ by 0.05 e or more.", "A Bader charge is not an oxidation state: in a salt it's usually smaller, and in an alloy it also counts how the atoms share the space.", "Our own script averages the atoms' charges, and gives any maximum of the density on a bond between two like atoms of a non-metal or metalloid to those atoms.", "Electrons between the atoms, as in an electride, count as an atom's unless the density has a maximum there."], "caution": "The crystal's structure or ground state is in some doubt; see the notes after the results.", "structure": {"cell": {"a": 6.868, "b": 7.482, "c": 12.57, "beta": 122.74}, "sites": [["La", "4e", 0.1161, 0.0219, 0.2361], ["La", "4e", 0.2245, 0.7095, 0.0518], ["La", "4e", 0.3597, 0.1797, 0.0502], ["Ag", "4e", 0.306, 0.0902, 0.7451], ["N", "2a", 0, 0, 0]], "relaxed_in": "r²SCAN", "starting_structure": "a calculated one from the Alexandria database"}, "values": {"mean_charges_e": {"La": 0.93, "Ag": -1.76, "N": -1.82}, "charges_of_unlike_sites_e": {"La1": 0.98, "La2": 0.87, "La3": 0.93}, "mean_basin_volumes_Å3": {"La": 30.5, "Ag": 35.4, "N": 15.2}, "electrons_outside_the_atoms_per_formula_unit": 0.2}, "ground_state": {"method": "r²SCAN", "program": "our DFT code", "energy_above_hull_meV_per_atom": 29, "magnetic_order": "ferromagnetic", "kind_of_order_is_decided_in_this_method": false}, "notes_on_the_results": {"notes": ["The density has maxima away from the nuclei, whose 0.20 electrons per formula unit belong to no atom.", "The remaining notes are on the crystal's structure and ground state.", "The magnetic order is undecided, since a rougher run with opposed spins, which are slight within the atomic spheres, ended near or below parallel spins and wasn't followed up. DFT often gives a metal weak moments that the real one lacks, so this one's may not be real."]}, "run_times": {"this_property": ["Our DFT code, r²SCAN single point with Bader charges (18 atoms, 168 k-points, spin-polarised): 1.7 min on 16 vCPUs (AMD EPYC)."]}}